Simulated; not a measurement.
{"formula": "C5H2F2N2O3", "space_group": "P2_1/c", "property": "band gap", "method": {"name": "HSE06, without phonons or spin–orbit coupling, but for the values that name the coupling", "program": "dft", "known_error": ""}, "notes": ["Coordinates of k are in the reciprocal axes of the conventional cell."], "values": {"band_gap_eV": 3.03, "gap_type": "indirect", "valence_top_at": "Γ", "conduction_bottom_at": "zone-boundary point k = (0.5, 0, 0)", "least_direct_gap_eV": 3.2, "least_direct_gap_at": "zone-boundary point k = (0.5, 0, 0)", "band_gap_with_spin_orbit_eV": 3.03}, "structure": {"cell": {"a": 5.36, "b": 10.534, "c": 10.642, "beta": 102.13}, "sites": [["C", "4e", 0.0215, 0.2074, 0.4725], ["C", "4e", 0.069, 0.5549, 0.2402], ["C", "4e", 0.1816, 0.1077, 0.4635], ["C", "4e", 0.1923, 0.7337, 0.1239], ["C", "4e", 0.2324, 0.6534, 0.2306], ["H", "4e", 0.0929, 0.494, 0.3233], ["H", "4e", 0.3497, 0.0853, 0.5366], ["O", "4e", 0.2639, 0.565, 0.5606], ["O", "4e", 0.2831, 0.561, 0.8493], ["O", "4e", 0.4127, 0.176, 0.8393], ["N", "4e", 0.1352, 0.0326, 0.3569], ["N", "4e", 0.3596, 0.6611, 0.6141], ["F", "4e", 0.0731, 0.2235, 0.0781], ["F", "4e", 0.4246, 0.6727, 0.3286]], "relaxed_in": "r²SCAN+rVV10", "starting_structure": "a measured one from the Crystallography Open Database"}, "ground_state": {"method": "r²SCAN+rVV10", "program": "dft", "energy_above_hull_meV_per_atom": 633, "band_gap_eV": 2.19, "magnetic_order": "none"}, "notes_on_the_results": {"notes": ["Spin–orbit coupling doesn't change the gap in r²SCAN on this structure, and so is taken not to change HSE06's.", "The remaining notes are on the crystal's structure and ground state.", "Its volume ends 9% smaller than in the measured structure from which it began. The calculation leaves out thermal and zero-point expansion."]}, "run_times": {"this_property": ["HSE06 single point with band energies (56 atoms, 20 k-points, bands at 7 k-points): 51 s on 32 vCPUs (Intel Xeon).", "r²SCAN single point, 2 runs (56 atoms): 12 s (20 k-points) and 35 s (72 k-points) on 16 vCPUs (Intel Xeon).", "r²SCAN single point with band energies, 2 runs (56 atoms, 20 k-points): 18 s (bands at 55 k-points) and 23 s (bands at 20 k-points) on 16 vCPUs (Intel Xeon).", "r²SCAN+SOC single point with band energies (56 atoms, 20 k-points, with a search for the band edges over many further k-points): 43 s on 16 vCPUs (Intel Xeon).", "Together these used 62 vCPU-minutes.", "Of these, the runs added for a study of the band edges with spin–orbit coupling (methods run: r²SCAN, r²SCAN+SOC) used 35 vCPU-minutes.", "A calculation may also rest on runs that weren't added for it."]}}